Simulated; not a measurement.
{"formula": "PuBr2Cl6", "space_group": "C2/c", "property": "relaxed structure and formation energy", "method": {"name": "r²SCAN+rVV10", "program": "dft", "known_error": "On compounds of Pa to Cm in our tests, with or without rVV10, it missed over 50 measured formation enthalpies by 0.07 to 0.08 eV per atom and 147 volumes by 2.2% on average."}, "notes": ["A learned potential took the relaxation's first steps, and DFT finished it. No distortion of lower symmetry was looked for, except any that an order of spins or orbitals brings, so the crystal may be unstable against one.", "The values with spin–orbit coupling rest on a further run, with no atom moved and the spins started along c. All the others leave it out. With Pa to Cm we haven't tested the coupling's effect on the formation energy against measurement, and it can differ much between functionals and between programs.", "The hull is built from a list of measured and predicted phases of these elements, in the same method. Most of those were relaxed by a learned potential and then loosely by DFT, which in a few left the potential's cell as it was.", "In our tests the cohesive energies of Th to Cm missed by up to 1 eV per atom.", "The density takes Pu's mass number as 244.", "A label such as Cl1 counts that element's sites, in the structure's order.", "The formation energy is relative to distorted δ-Pu (not its usual form, antiferromagnetic in r²SCAN+rVV10, unlike the real metal), solid Br₂ and Cl₂ molecules.", "Our list of phases has no other structure of this formula, so none was compared.", "A partly filled 5f shell has several states in r²SCAN, and a calculation can end in one that is up to 0.1 eV per atom above the lowest, with another gap and another ranking of the magnetic orders.", "The moments on plutonium are the spins alone, without the orbital moment, which opposes the spin and is usually as large or larger. The real moments on plutonium, and their order, may be quite different, or they may vanish.", "Plutonium has no stable isotope, so this crystal is radioactive.", "r²SCAN+rVV10 can choose the wrong magnetic order, or give one to a crystal that really has none."], "caution": "Some of these results are doubtful; see the notes after them.", "structure": {"cell": {"a": 13.13, "b": 12.013, "c": 7.223, "beta": 98.28}, "sites": [["Pu", "4e", 0, 0.0872, 0.25], ["Br", "8f", 0.1353, 0.4984, 0.1593], ["Cl", "8f", 0.1044, 0.0738, 0.9588], ["Cl", "8f", 0.1205, 0.2254, 0.4139], ["Cl", "8f", 0.1334, 0.3691, 0.91]], "relaxed_in": "r²SCAN+rVV10", "before_relaxation": {"source": "a calculated one from the Alexandria database", "space_group": "C2/c", "cell": {"a": 14.836, "b": 13.06, "c": 7.417, "beta": 96.59}, "sites": [["Pu", "4e", 0, 0.0758, 0.25], ["Br", "8f", 0.1415, 0.5, 0.1648], ["Cl", "8f", 0.0924, 0.0681, 0.9559], ["Cl", "8f", 0.1061, 0.2071, 0.392], ["Cl", "8f", 0.1415, 0.383, 0.915]]}}, "values": {"formation_energy_eV_per_atom": -1.192, "energy_above_hull_meV_per_atom": 62, "cohesive_energy_eV_per_atom": 2.81, "band_gap_eV": 0.51, "gap_is_direct": true, "least_direct_gap_eV": 0.51, "density_g_per_cm3": 3.63, "volume_Å3_per_atom": 31.32, "magnetic_order": "ferromagnetic", "kind_of_order_is_decided_in_this_method": false, "net_moment_μB_per_formula_unit": 4.0, "formation_energy_with_spin_orbit_eV_per_atom": -1.208, "band_gap_with_spin_orbit_eV": 0.64, "dimensions_of_bonding": 1, "is_polar": false, "nearest_neighbours_Å": {"Br–Cl": 2.38, "Pu–Cl": 2.47}, "neighbours": {"Pu": "6 Cl (2 at 2.47, 2 at 2.68 and 2 at 2.70 Å) [PuCl₆ octahedron, angles 78 to 97°]", "Br": "2 Cl at 2.38 and 2.41 Å (179° apart)", "Cl1": "2 Pu at 2.68 and 2.70 Å (102° apart)", "Cl2": "1 Pu at 2.47 Å", "Cl3": "2 Br at 2.38 and 2.41 Å (98° apart)"}, "lowest_mixture_of_other_formulas": [{"formula": "PuCl4", "space_group": "C2/c", "share_of_atoms": 0.556, "formation_energy_eV_per_atom": -2.151, "structure_is_by_analogy": true}, {"formula": "BrCl", "space_group": "Cmcm", "share_of_atoms": 0.444, "formation_energy_eV_per_atom": -0.132, "structure_is_from": "the Materials Project"}], "energy_above_that_mixture_meV_per_atom": 62}, "notes_on_the_results": {"notes": ["Through its 6 Cl, Pu shares edges with 2 Pu. That count leaves out Br.", "The strongest bonds, judged by their lengths, form chains, and the shortest contact between those is Cl–Cl at 3.50 Å.", "The magnetic order is undecided, since the lowest states are too close to rank with confidence.", "The band gap is direct, at Γ. Both edges of the gap belong to the majority spin. r²SCAN puts the filled 5f levels of plutonium too high and the empty ones too low, so the real gap may be much wider than r²SCAN's, as it was by 1.5 to 2 eV in our tests of three dioxides.", "Spin–orbit coupling changes the gap by at most a third, and on average narrows the direct gaps by under a third of the least one, so the bands are taken not to be inverted by it."]}, "run_times": {"relaxation_and_ground_state": ["The learned potential PET-OMat, first guess at the structure, which DFT may not use (18 atoms): 11 s on 4 vCPUs (AMD EPYC).", "r²SCAN+rVV10 single point, 22 runs (spin-polarised): from 27 s (18 atoms, 24 k-points, light settings) to 2.8 min (36 atoms, 12 k-points, light settings) on 16 vCPUs (Intel Xeon), summing to 33 min.", "r²SCAN+rVV10 relaxation, 5 runs (spin-polarised): from 65 s (18 atoms, 75 k-points, 2 steps) to 28 min (18 atoms, 30 k-points, 20 steps) on 16 vCPUs, summing to 40 min.", "r²SCAN+rVV10 single point with band energies, 3 runs (18 atoms, spin-polarised): from 63 s (24 k-points, bands at 11 k-points) to 2.5 min (80 k-points, bands at 87 k-points) on 16 vCPUs (Intel Xeon), summing to 5.5 min.", "r²SCAN+rVV10+SOC single point with band energies, 2 runs (18 atoms, 24 k-points): 6.7 min (bands at 11 k-points) and 33 min (with a search for the band edges over many further k-points) on 16 vCPUs (Intel Xeon).", "Together these used 32 vCPU-hours."]}}